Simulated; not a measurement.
{"material": "amorphous Sb₂₆Te₅₈Se₁₆", "family": "selector and phase-change alloys", "design": {"base": "Te", "second": "Se", "second_percent": 16, "third": "Sb", "third_percent": 26, "fourth": null, "fourth_percent": 0}, "nominal_atomic_percent": {"Sb": 26.0, "Se": 16.0, "Te": 58.0}, "method": "One cell of this glass, which learned potentials quenched from the melt and DFT then relaxed. One cell's values scatter about the glass's. The melts were cooled under a load, which was chosen to bring six trial glasses near their measured densities. So fast a quench leaves more disorder than a real glass has, and the composition may really crystallise or unmix. VASP then calculated the cells in r²SCAN+rVV10 at one k-point, without spin. A cell counts as relaxed if no force is over 0.15 eV/Å. A learned potential proposes how the ions follow a strain or a field, and directions in which it slides are pinned. That can leave one cell's modulus a fifth too high. The moduli are Voigt's averages, an upper bound. Neighbours are counted within 0.4 Å of the sum of their covalent radii but not across four-membered rings, and their means are over the atoms. The mean bond length averages each kind of bond's median. The formation energy is from the elements' crystals and molecules, whose runs had their own cutoff and k-meshes, with no correction. The electrons' responses are plain r²SCAN's. The spectrum is of independent electrons on a finer mesh, with the empty bands raised by HSE06's shift. Tauc's line is fitted where α is 100,000 to 400,000 per cm. The index is at 1550 nm, from that spectrum alone. The index leaves out the defects' absorption, below the Tauc gap or under 0.25 eV in r²SCAN. A nearly gapless cell's index can be a fifth from the others'.", "check_against_measurements": {"summary": "Against measurements on chalcogenide films and glasses, this method's mean error, and its root-mean-square error in a change, were: density 3% low and 4% (32 cases, and 1 with no value); Young's modulus 14% low and 20% (32 cases); index 7% high and 11% (18 cases); dielectric constant κ 4% high and 24% (8 cases, and 2 with no value); Tauc gap 22% low and 29% (27 cases). Over amorphous materials of all sorts, they were 1% high and 2% for 50 bond lengths, and 1% high and 13% for 53 coordination numbers. Between like materials the Tauc gap did no better than predicting no change. There were too few cases to judge dielectric constant κ. No formation energy or thermal conductivity was compared.", "properties": {"density": {"bar": "met", "least_change_taken_as_resolved": "10%"}, "Young's modulus": {"bar": "missed, with an error in a change of 20%, against a bar of 13% and 44% for predicting no change", "least_change_taken_as_resolved": "22%"}, "refractive index": {"bar": "missed, with an error in a change of 11%, against a bar of 3.5% and 22% for predicting no change", "least_change_taken_as_resolved": "13%"}, "mean bond length": {"bar": "missed, with an error in a change of 2.7% among films, against a bar of 2% and 22% for predicting no change", "least_change_taken_as_resolved": "4%"}, "mean coordination number": {"bar": "missed, with an error in a change of 13% (15% among films), against a bar of 10% and 69% for predicting no change", "least_change_taken_as_resolved": "17%"}}, "failed": {"Tauc gap, between like materials": "an error in a change of 29%, against a bar of 9% and 24% for predicting no change"}}, "atoms_in_the_cell": {"Sb": 26, "Se": 16, "Te": 58}, "density_g_per_cm3": 5.69, "youngs_modulus_gpa": 20.851, "mean_coordination": 2.4, "mean_bond_length_angstrom": 2.809, "formation_energy_ev_per_atom": 0.009, "bulk_modulus_gpa": 17.793, "shear_modulus_gpa": 7.991, "failures": [], "structure_from_the_learned_potential": {"cubic_cell_side_angstrom": 14.873, "positions_angstrom": {"Sb": [[14.484, 5.616, 6.096], [0.048, 2.918, 9.261], [2.026, 0.467, 12.713], [9.671, 13.428, 2.526], [12.127, 9.77, 8.922], [8.066, 8.195, 7.413], [4.087, 9.351, 8.307], [7.72, 4.422, 10.439], [8.386, 0.442, 12.273], [9.579, 7.422, 14.62], [10.903, 6.223, 3.248], [2.385, 9.807, 13.386], [14.348, 2.563, 0.428], [2.81, 12.921, 1.056], [14.466, 8.096, 1.588], [6.166, 12.022, 14.013], [1.698, 13.589, 8.142], [6.968, 5.08, 2.163], [3.612, 7.696, 2.291], [13.629, 13.292, 2.167], [12.506, 12.81, 6.0], [14.755, 9.453, 5.341], [5.132, 5.734, 6.135], [5.168, 12.495, 10.428], [8.877, 4.29, 5.998], [12.243, 0.251, 8.21]], "Se": [[5.581, 14.362, 1.302], [1.605, 3.722, 1.392], [10.488, 8.462, 1.973], [3.064, 12.994, 13.281], [14.169, 11.323, 7.301], [0.375, 13.902, 4.13], [0.643, 0.26, 0.087], [2.637, 11.754, 9.775], [9.657, 9.839, 13.594], [6.613, 3.717, 7.156], [4.204, 10.741, 1.061], [0.909, 7.283, 3.63], [6.288, 9.604, 4.315], [7.844, 12.757, 11.948], [0.214, 14.149, 11.199], [5.795, 0.981, 12.309]], "Te": [[8.95, 3.67, 12.93], [2.848, 4.027, 6.366], [11.065, 1.181, 0.301], [5.347, 1.801, 4.781], [3.01, 3.594, 14.024], [8.226, 10.793, 0.691], [8.214, 0.414, 0.591], [10.16, 11.66, 7.24], [9.761, 9.568, 5.443], [6.051, 7.827, 0.563], [13.136, 0.772, 11.822], [1.823, 7.296, 14.871], [13.205, 5.087, 8.598], [12.177, 6.668, 13.647], [5.348, 6.773, 8.806], [2.028, 11.878, 4.371], [11.221, 0.685, 3.662], [4.089, 1.274, 2.387], [10.23, 13.606, 9.755], [14.76, 2.378, 3.395], [4.015, 8.989, 5.421], [1.345, 8.02, 7.295], [10.16, 0.803, 6.282], [2.912, 7.807, 11.391], [8.314, 1.424, 9.375], [14.833, 1.521, 6.879], [5.469, 10.022, 12.152], [5.154, 3.2, 11.078], [2.333, 4.643, 9.001], [3.147, 0.831, 9.357], [9.785, 6.105, 8.164], [8.58, 9.592, 9.873], [5.427, 5.893, 13.473], [14.459, 10.275, 12.817], [0.426, 11.272, 1.088], [3.69, 13.316, 6.128], [7.682, 2.624, 3.488], [4.124, 5.05, 3.061], [6.358, 3.481, 14.676], [12.106, 11.284, 3.523], [10.834, 2.795, 9.059], [8.085, 6.609, 4.593], [0.632, 3.696, 12.59], [6.429, 11.149, 8.229], [12.201, 11.942, 10.764], [12.722, 3.819, 4.583], [13.098, 5.602, 1.224], [7.935, 13.365, 4.671], [12.515, 7.707, 5.954], [7.478, 6.989, 11.874], [6.006, 11.954, 3.133], [11.736, 13.896, 13.549], [11.467, 4.041, 11.552], [5.535, 14.785, 8.406], [0.374, 6.654, 11.252], [10.816, 7.951, 10.787], [9.797, 4.291, 1.511], [14.778, 9.285, 10.184]]}}, "structure_relaxed_by_dft": {"cubic_cell_side_angstrom": 15.114, "positions_angstrom": {"Sb": [[14.887, 5.805, 6.024], [0.127, 2.86, 9.18], [2.013, 0.319, 12.993], [9.781, 13.867, 2.624], [12.525, 9.99, 8.951], [8.222, 8.518, 7.699], [4.007, 9.912, 7.865], [7.893, 4.503, 10.735], [8.433, 0.491, 12.418], [9.783, 7.497, 14.897], [10.921, 6.292, 3.463], [2.098, 9.787, 13.632], [14.656, 2.405, 0.639], [2.987, 13.054, 1.052], [14.507, 8.061, 1.699], [6.302, 12.217, 14.301], [1.751, 13.687, 8.539], [6.976, 5.459, 2.163], [3.444, 7.866, 2.173], [14.08, 13.353, 2.195], [12.816, 13.103, 5.963], [15.047, 9.736, 5.411], [5.103, 5.972, 6.154], [5.264, 12.583, 10.71], [8.6, 4.12, 5.971], [12.137, 0.311, 8.517]], "Se": [[5.692, 14.689, 1.339], [1.589, 3.799, 1.431], [10.469, 8.437, 2.116], [3.11, 13.125, 13.535], [14.471, 11.589, 7.357], [0.53, 13.971, 4.214], [0.79, 0.166, 0.256], [2.774, 11.719, 10.032], [9.872, 9.929, 13.933], [6.444, 3.99, 7.413], [4.355, 10.869, 0.96], [1.007, 7.519, 3.668], [6.642, 9.844, 4.191], [7.951, 13.031, 12.238], [0.207, 14.226, 11.507], [5.854, 1.046, 12.684]], "Te": [[9.279, 3.772, 13.149], [2.589, 4.18, 6.186], [11.234, 1.473, 0.329], [5.144, 1.769, 5.058], [3.097, 3.67, 14.446], [8.398, 11.019, 0.704], [8.452, 0.596, 0.622], [10.487, 11.87, 7.218], [10.069, 9.622, 5.655], [5.995, 7.922, 0.419], [13.523, 0.977, 11.803], [1.511, 7.298, 15.048], [13.661, 5.102, 8.476], [12.456, 6.684, 14.139], [5.112, 7.356, 8.68], [2.217, 11.919, 4.479], [11.322, 0.717, 4.016], [4.152, 1.276, 2.528], [10.359, 13.716, 9.899], [14.938, 2.025, 3.546], [4.29, 9.215, 4.996], [1.496, 8.294, 7.329], [10.002, 0.749, 6.495], [2.979, 7.922, 11.646], [8.106, 1.324, 9.478], [0.128, 1.315, 6.918], [5.617, 10.228, 12.382], [5.348, 3.271, 11.468], [2.5, 4.465, 8.872], [3.197, 0.686, 9.82], [10.069, 6.563, 8.75], [8.656, 10.091, 9.977], [5.471, 5.9, 13.611], [14.531, 10.182, 12.792], [0.633, 11.276, 1.289], [3.679, 13.377, 6.373], [7.472, 2.797, 3.645], [4.155, 5.265, 2.966], [6.731, 3.663, 14.987], [12.42, 11.508, 3.669], [10.775, 2.766, 9.167], [8.054, 6.693, 4.945], [1.259, 3.781, 12.425], [6.659, 11.523, 8.409], [12.451, 12.116, 10.893], [13.195, 3.907, 4.539], [13.131, 5.515, 1.534], [7.946, 13.705, 4.671], [12.819, 7.881, 5.885], [7.384, 7.072, 11.936], [6.201, 12.196, 3.024], [11.92, 14.595, 13.592], [11.742, 3.814, 11.579], [5.604, 0.014, 8.601], [0.6, 6.512, 11.296], [11.013, 8.138, 10.811], [9.825, 4.174, 1.931], [0.019, 9.324, 10.162]]}}, "run_times": ["melt and quench on a learned NEP in LAMMPS, and an anneal on PET-MAD-S 1.6, 6 runs (100 atoms): 865 to 1,418 s each on 4 vCPUs (AMD EPYC).", "r²SCAN+rVV10 relaxation in VASP, 6 runs (100 atoms): 1,301 to 2,966 s each on 16 vCPUs (AMD EPYC, Intel Xeon).", "a step, with no result, 4 runs: 90 to 5,961 s each on 16 vCPUs (AMD EPYC, Intel Xeon).", "r²SCAN+rVV10 elastic constants in VASP, 6 runs (100 atoms): 1,175 to 1,613 s each on 16 vCPUs (AMD EPYC, Intel Xeon).", "HSE06 levels in VASP, 4 runs (100 atoms): 167 to 271 s each on 16 vCPUs (AMD EPYC, Intel Xeon).", "r²SCAN optical spectrum in VASP, 4 runs (100 atoms): 383 to 773 s each on 16 vCPUs (AMD EPYC, Intel Xeon)."]}